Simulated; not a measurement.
{"property": "capture of carriers at a defect's level", "host": "fluorite CaF₂", "formula": "CaF2", "space_group": "Fm-3m", "defect": "a vacancy of Ca", "symbol": "v_Ca", "level": "(-1/-2)", "series": ["Capture at the levels of v_Ca in fluorite CaF₂", "Capture at the (-1/-2) level of v_Ca in fluorite CaF₂, alone and with a neighbouring defect", "Capture at the (-1/-2) level of defects on a site of Ca in fluorite CaF₂", "Capture at the (-1/-2) level of a vacancy on a cation's site, in several hosts"], "method": "Every value is calculated by DFT, and not measured, in our plane-wave PAW DFT code. Each is under its method's name: the screened hybrid HSE06; DD-r²SCAN, which is r²SCAN with a share of 1/ε∞ = 0.456 of unscreened exact exchange; the middle-range hybrid HISS; or plain r²SCAN, whose gap is too narrow. The cell has 120 sites, on r²SCAN's lattice, with one mean-value k-point and smooth cutoffs centred on 510 eV (HSE06 and HISS) and 570 eV (DD-r²SCAN and r²SCAN). Each charge's start came from a search of many sites, shapes and spins in r²SCAN and HSE06, on an earlier build. HSE06 relaxed those starts. To find two states that a downhill path joins, one charge's structure is then given the other charge and relaxed. Each method relaxed both states at those spins, and followed each along the line through the minima, with closed shells kept unpolarised. Lower electronic states were searched for at both minima's structures, and not at the other points. The points take a looser SCF tolerance than the default, which moved a test's energy by under 0.2 meV. Where the carrier leaves its orbital on the defect, the difference of the two curves is extended as a straight line. Levels have Kumagai and Oba's correction (Phys. Rev. B 89, 195205), and count from that method's own band edges. The ions beyond the cell are added, as a second vibration that a point charge displaces, to the relaxation energies, Huang–Rhys factors, light, barriers and cross-sections. Cross-sections follow Alkauskas, Yan and Van de Walle (Phys. Rev. B 90, 075202), on each method's anharmonic curves. All take HSE06's electron–phonon coupling with the bands within 26 meV of the edge, uncorrected for the cell's charge, and a point charge's Sommerfeld factor at HSE06's harmonic mean mass. That analysis is by our own code. There is no spin–orbit coupling, dispersion term, vibrational entropy or narrowing of the gap by vibrations.", "lab_check": {"result": "This kind missed most of the marks that were set before it was compared with measurements. Only its levels passed. The figures are HSE06's, mostly for Si, Ge and GaN, and no gate oxide or silicon nitride was checked.", "levels": "Passed in HSE06 and DD-r²SCAN, and missed in the other two. 55 of 57 were found, and missed by 0.13 eV on average (10% of the gap), and by up to 0.67. DD-r²SCAN's missed by 0.13, HISS's by 0.18 and r²SCAN's by 0.28. Differences within a host missed by 0.14 eV, which is 90% of their mean size, though those over 0.2 eV had the right sign in 93% of pairs. The only three in oxides (Ga₂O₃ and ZnO) were all about 0.4 eV too shallow (34 to 71% of their depth). HSE06's gaps of GaN and AlN are 8% too narrow, and the other hybrids' 5 to 16% too wide. Oxides' gaps may be further off.", "relaxation_energies": "Missed. 20 were too large by 0.17 eV on average (53% of the measured mean), as an offset and not a factor, and the other hybrids' were larger still. In GaN about 0.07 eV of that comes from how the measured ones are defined. Changes within a host were good to 28%, and those over 0.1 eV had the right sign in 96% of pairs. Ten phonon energies were 37% too low, largely as they leave out the ions beyond the cell.", "light": "Missed. All 16 energies were too low, by 0.45 eV on average (17%; DD-r²SCAN's missed by 12% and HISS's by 11%) and by up to 1.3 in ZnO, though changes over 0.2 eV within a host all had the right sign. Ten widths in GaN were within 11% on average, but their order was unreliable.", "cross_sections": "Missed badly. 30 of 44 got a value. The 16 that release under three times their relaxation energy were off by a median factor of 10, and by up to 10⁵. The other 14 were off by a median factor of about 6,000, and by up to 10¹⁰ or more, nearly all too low, as were all 7 at attractive centres.", "barriers": "Missed. The cross-sections' own had a value for only 11, which missed by 0.02 eV on average, or as much as their size. Of the 16 classical barriers on the curves, 8 were under 0.1 eV, and the rest were 0.12 to 2.3 eV. So a high barrier or a small cross-section here doesn't show that the real capture is slow."}, "known_error": "A random sample, of 69 levels of 25 defects, was repeated in HSE06 in a cell about twice as large, at one k-point. In gaps over 2 eV the levels moved by 0.3% of the gap on average, the relaxation energies by 1.5% of their mean and the barriers by 5% of theirs. In narrower gaps those were 1.3%, 7% and 27%, the last mostly in a few cases. Cross-sections typically moved under twofold, but at worst by over 10⁵ (in Ge). By the later, fuller set of those repeats, about one in nine distances between the minima, and one in seven Huang–Rhys factors, moved by 10% or more. Searching 26 crossings in all coordinates changed their barriers by about 20% of their mean, and lowered 5 by over 0.1 eV. In a small cell, VASP's HSE06 repeated 172 sums of the two relaxation energies to 0.3% of their mean in the wider gaps, and to 0.5% in the narrower. In one more it ended in another electronic state, and was 55% higher. A barrier that rests on an extended curve is rough. Searching 61 defects again, with three times the random moves, found a lower state at 7 of their 183 stable charges (4%).", "definitions": "Q is the mass-weighted distance along the straight line from the higher charge's minimum (x = 0) to the lower's (x = 1). A charge's relaxation energy is its energy at the other's structure above its own minimum. Its phonon energy is from the cell's curvature along Q about that minimum, and its Huang–Rhys factor counts the phonons in its relaxation. A barrier on the curves is the least classical energy at which the two states meet, with the carrier at its band's edge. Tunnelling or a crossing off the line can make a real activation energy far lower, and a repulsive centre's field adds to it. Marcus's is (released − λ)²/4λ, for the mean relaxation energy λ, where the two are within twofold. A capture is inverted if it releases more than the final charge's relaxation energy. Light's energies are vertical ones, between the level and that band's edge. They're given where they lie in the gap and both charges keep the carrier on the defect, and don't show that it glows. A width is at half height, for a Gaussian. It takes one vibration along the line for all those in the cell, and so is narrower than they would give wherever soft and stiff ones both take part. A cross-section is for direct capture by many phonons alone, into one final structure, and is the coefficient over √(3kT/m), with the density-of-states mass. It leaves out capture through excited or hydrogen-like states, other vibrations, Auger capture and light, so a real one can be far larger. The carrier is taken to be in its band, though many oxides trap holes by themselves. A host's atom between the sites, with an empty site beside it, has sometimes just swung aside by about 1 Å, with its bonds whole. A small v is a vacancy.", "notes_with_values_in_HSE06_unless_they_name_another_method": ["Some of these results are doubtful; see the notes after them."], "band_gap_eV": {"HSE06": 9.44, "DD-r²SCAN": 12.76, "HISS": 10.6, "r²SCAN": 8.03}, "level_above_valence_band_eV": {"HSE06": 1.86, "DD-r²SCAN": 3.91, "HISS": 2.39, "r²SCAN": 0.89}, "distance_between_the_minima_u½Å": {"HSE06": 4.68, "DD-r²SCAN": 6.28, "HISS": 5.26, "r²SCAN": 4.41}, "longest_move_of_an_atom_Å": {"HSE06": 0.65, "DD-r²SCAN": 1.2, "HISS": 0.94, "r²SCAN": 0.56}, "part_of_each_relaxation_energy_from_ions_beyond_the_cell_eV": 0.56, "states": [{"charge": -1, "net_spin_μB": 1, "structure_in_HSE06": "An 8-fold site of Ca is empty.", "relaxation_is_a_rough_one_from_an_extended_curve_in": "r²SCAN", "relaxation_energy_eV": {"HSE06": 1.43, "DD-r²SCAN": 2.59, "HISS": 1.93, "r²SCAN": 0.86}, "phonon_energy_meV": {"HSE06": 43, "DD-r²SCAN": 28, "HISS": 42, "r²SCAN": 33}, "Huang_Rhys_factor": {"HSE06": 30.0, "DD-r²SCAN": 82.0, "HISS": 42.0, "r²SCAN": 18.0}}, {"charge": -2, "net_spin_μB": 0, "structure_in_HSE06": "An 8-fold site of Ca is empty.", "relaxation_energy_eV": {"HSE06": 3.64, "DD-r²SCAN": 4.14, "HISS": 4.05, "r²SCAN": 3.18}, "phonon_energy_meV": {"HSE06": 32, "DD-r²SCAN": 30, "HISS": 32, "r²SCAN": 32}, "Huang_Rhys_factor": {"HSE06": 110.0, "DD-r²SCAN": 130.0, "HISS": 120.0, "r²SCAN": 92.0}}], "electron_capture": {"reaction": "v_Ca(-1) + e⁻ → v_Ca(-2)", "centre": "repulsive", "energy_released_eV": {"HSE06": 7.59, "DD-r²SCAN": 8.85, "HISS": 8.21, "r²SCAN": 7.14}, "Marcus's_barrier_eV": {"DD-r²SCAN": 2.24}, "emitted_light_eV": {"HSE06": 3.94, "DD-r²SCAN": 4.71, "HISS": 4.16, "r²SCAN": 3.97}, "its_width_at_0_K_eV": {"HSE06": 0.98, "DD-r²SCAN": 0.87, "HISS": 0.98, "r²SCAN": 0.96}, "absorbed_light_that_frees_the_carrier_eV": {"HSE06": 9.02, "DD-r²SCAN": 11.44, "HISS": 10.14}, "doubts_on_the_cross_section": "The coupling is that of one of several orbitals of nearly the same energy, so the carrier's own may differ.", "direct_multiphonon_cross_section_at_300_K_cm²": {"HSE06": "under 1e-24", "r²SCAN": "under 1e-24"}, "in_HSE06": {"coupling_eV_per_u½Å": 0.023, "coupling_taken_at": "v_Ca(-2)", "Sommerfeld_factor_at_300_K": 0.00079}}, "hole_capture": {"reaction": "v_Ca(-2) + h⁺ → v_Ca(-1)", "centre": "attractive", "energy_released_eV": {"HSE06": 1.86, "DD-r²SCAN": 3.91, "HISS": 2.39, "r²SCAN": 0.89}, "barrier_rests_on_an_extended_curve_in": "HSE06, DD-r²SCAN, HISS and r²SCAN", "barrier_on_the_curves_eV": {"HSE06": 0.08, "HISS": 0.09, "r²SCAN": 0.0}, "Marcus's_barrier_eV": {"DD-r²SCAN": 0.02}, "emitted_light_eV": {"HSE06": 0.43, "DD-r²SCAN": 1.32, "HISS": 0.46}, "its_width_at_0_K_eV": {"DD-r²SCAN": 0.58}, "absorbed_light_that_frees_the_carrier_eV": {"HSE06": 5.5, "DD-r²SCAN": 8.05, "HISS": 6.43, "r²SCAN": 4.06}, "no_cross_section": "No usable electron–phonon coupling was obtained."}, "agreement_between_methods": {"the_level_lies": {"in the gap's lower half": "HSE06, DD-r²SCAN, HISS and r²SCAN"}, "the_lower_barrier_on_the_curves_is": {"the hole's": "HSE06, DD-r²SCAN, HISS and r²SCAN"}, "the_electron's_capture_is": {"inverted": "HSE06, DD-r²SCAN, HISS and r²SCAN"}, "the_hole's_capture_is": {"inverted": "HSE06, DD-r²SCAN, HISS and r²SCAN"}, "range_of_λ_among_the_hybrids_as_percent_of_its_mean": 28}, "atoms_in_HSE06": {"orbital_that_takes_the_carrier": "By Löwdin's projections at x = 0.5 and one k-point, which can make like atoms differ, it has 44% on F1 (mostly p) and 41% on F2 (mostly p), and 1% on the half of the atoms that is furthest from the defect.", "bonds_and_near_distances_that_change_most_Å_from_-1_to_-2": ["F2–F1 1.949 → 2.999", "F3–F1 4.623 → 5.175", "F1–F7 3.704 → 4.236", "Ca2–F1 2.689 → 2.249", "Ca3–F1 2.667 → 2.241", "Ca4–F2 2.587 → 2.244", "F2–Ca1 2.566 → 2.241", "F9–Ca5 2.517 → 2.325", "F10–Ca6 2.490 → 2.314"], "shortest_distances_between_a_vacancy's_neighbours_Å": ["F–F 1.95 → 3.00 (2.72 in the perfect crystal)", "F–F 2.87 → 3.00 (2.72 in the perfect crystal)", "F–F 2.88 → 2.99 (2.72 in the perfect crystal)", "F–F 2.88 → 3.01 (2.72 in the perfect crystal)", "F–F 2.89 → 3.00 (2.72 in the perfect crystal)", "F–F 2.99 → 3.00 (2.72 in the perfect crystal)"], "columns": "atom | place at x = 0, in Å from the defect's middle | move to x = 1, in Å | moments at x = 0 and 1, in μB | Bader charges likewise", "nearest_atoms": ["F1 | 1.30 0.90 1.28 | 0.19 0.59 0.20 | 0.51 0.00 | -0.43 -0.84", "F3 | -1.50 -1.49 -1.50 | 0.00 0.00 0.01 | 0.00 0.00 | -0.84 -0.84", "F4 | -1.50 1.50 -1.50 | -0.01 0.00 0.01 | 0.00 0.00 | -0.84 -0.84", "F5 | -1.51 1.50 1.50 | 0.00 0.00 -0.01 | 0.00 0.00 | -0.84 -0.84", "F6 | 1.51 1.50 -1.51 | -0.01 -0.01 0.00 | 0.00 0.00 | -0.84 -0.84", "F7 | 1.51 -1.51 -1.52 | -0.01 0.01 0.01 | 0.00 0.00 | -0.84 -0.84", "F8 | -1.51 -1.53 1.51 | 0.01 0.03 -0.01 | 0.00 0.00 | -0.84 -0.84", "Ca1 | 2.73 -2.69 -0.08 | -0.04 0.00 0.07 | 0.00 0.00 | 1.71 1.71", "Ca2 | -0.10 2.69 2.73 | 0.09 -0.01 -0.06 | 0.00 0.00 | 1.71 1.71", "Ca3 | 2.74 2.68 -0.09 | -0.06 -0.02 0.08 | 0.00 0.00 | 1.71 1.71", "Ca4 | -0.07 -2.70 2.73 | 0.07 0.02 -0.06 | 0.00 0.00 | 1.71 1.71", "F9 | 1.37 3.83 1.37 | -0.03 0.30 -0.03 | 0.01 0.00 | -0.86 -0.86", "F10 | 1.37 -3.89 1.37 | -0.02 -0.26 -0.02 | 0.01 0.00 | -0.86 -0.86", "Ca5 | 0.00 5.42 -0.01 | 0.00 0.03 0.00 | 0.00 0.00 | 1.71 1.70", "Ca6 | 0.00 -5.45 0.00 | 0.01 -0.01 0.00 | 0.00 0.00 | 1.71 1.70"]}, "curves_in_HSE06": {"columns": "x | Q in u½Å | the cell's energy in eV above its own minimum, of v_Ca(-1) | of v_Ca(-2). Brackets mark a point that the curve leaves out, as one charge's electrons are changing their state there or before it, and a dash one that wasn't obtained.", "points": ["-0.50 | -2.33 | 2.683 | 11.058", "-0.41 | -1.90 | 1.469 | 8.737", "-0.30 | -1.39 | 0.637 | 6.598", "-0.22 | -1.03 | 0.299 | 5.393", "0.00 | 0.00 | 0.000 | 3.077", "0.17 | 0.78 | 0.092 | 1.978", "0.33 | 1.56 | 0.292 | 1.207", "0.50 | 2.34 | 0.522 | 0.661", "0.67 | 3.12 | 0.680 | 0.290", "0.83 | 3.90 | 0.774 | 0.072", "1.00 | 4.68 | 0.866 | 0.000", "1.23 | 5.76 | (1.088) | 0.143", "1.47 | 6.90 | (1.571) | 0.605", "1.72 | 8.03 | (2.367) | 1.401", "1.97 | 9.24 | (3.543) | 2.588"]}, "host_crystal": {"primitive_cell_Å": ["2.7193 -2.7193 0.0000", "-2.7193 0.0000 -2.7193", "2.7193 2.7193 0.0000"], "supercell_matrix": [[-4, -3, -1], [-2, 2, 1], [-2, -3, -4]], "nearest_image_Å": 12.8, "means_over_directions_in_r²SCAN": {"optical_permittivity": 2.19, "static_permittivity": 7.24, "mean_longitudinal_optical_phonon_meV": 59}, "masses_of_one_band_and_valley_in_HSE06": {"electron": {"density_of_states": 0.55, "harmonic_mean": 0.55}, "hole": {"density_of_states": 3.4, "harmonic_mean": 1.9}}}, "notes_on_the_results": {"notes_with_values_in_HSE06_unless_they_name_another_method": ["In HSE06, DD-r²SCAN and HISS an atom moves by over 0.6 Å, so one straight vibration describes the change only roughly.", "In DD-r²SCAN and HISS an atom ended over 0.25 Å from its start, so the values are for another structure than HSE06's."]}, "run_times": ["HSE06 relaxation and search for lower electronic states in our DFT code, 3 runs (119 atoms): 15 to 21 s each on one H100.", "HSE06 in our DFT code: both charges' relaxations, the points of both curves, and the searches for lower electronic states (119 atoms): 146 s on one H100.", "HSE06 relaxation of the perfect supercell, and band edges in the primitive cell, in our DFT code (120 atoms): 10 s on one H100.", "HSE06 electron–phonon couplings with the band edges in our DFT code (119 atoms): 137 s on one H100.", "DD-r²SCAN in our DFT code: both charges' relaxations, the points of both curves, and the searches for lower electronic states (119 atoms): 345 s on one H100.", "DD-r²SCAN relaxation of the perfect supercell, and band edges in the primitive cell, in our DFT code (120 atoms): 18 s on one H100.", "HISS in our DFT code: both charges' relaxations, the points of both curves, and the searches for lower electronic states (119 atoms): 241 s on one H100.", "HISS relaxation of the perfect supercell, and band edges in the primitive cell, in our DFT code (120 atoms): 21 s on one H100.", "r²SCAN in our DFT code: both charges' relaxations, the points of both curves, and the searches for lower electronic states (119 atoms): 751 s on 32 vCPUs (Intel Xeon).", "r²SCAN relaxation of the perfect supercell, and band edges in the primitive cell, in our DFT code (120 atoms): 43 s on 32 vCPUs (Intel Xeon)."]}